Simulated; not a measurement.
{"material": "amorphous SiO₂/largely crystalline HfO₂ with an oxide layer of 75% Dy and 25% Sr", "family": "dipole layers between amorphous silica and largely crystalline hafnia", "design": {"dopant": "Dy", "codopant": "Sr", "share": 25}, "added_cations_1e14_per_cm2": {"Dy": 5.44, "Sr": 1.81}, "method": "Learned potentials made this structure. NEP89 quenched the two films, and PET-MAD relaxed them, and then, with every mass set to 25 u, melted the middle of the stack at 5000 K, held it at 3200 K for 4.5 ps, cooled it to 1400 K in 9 ps and then to 100 K, and relaxed it. r²SCAN in our DFT code at 500 eV (PAW, Γ point, dipole correction) then relaxed it for up to 12 steps, towards 0.12 eV/Å. Atoms tagged 0 stayed where the potentials put them, and those tagged 2 moved as one body. The undoped stacks' and crystalline oxides' values were calculated beforehand in our DFT code, with the same PAW files. A threshold shift is the vacuum step of a blank, which is the same stack with a layer of HfO₂, less this stack's. The learned potential is poor for open 4f shells, so it melted Y in place of Dy, and only the DFT relaxation tells the two apart. There Dy is trivalent, with its 4f electrons held in the core, so their levels are left out of the gap.", "check_against_measurements": "This method missed its check: for six elements, differences between mean shifts were 0.32 V off, where 0.25 was allowed and predicting no change gives 0.44. That supports a large change's direction, and not its size. The other quantities are unchecked. Measured with Dy alone, in other stacks: about −0.25 V from a 1 nm cap, of which an unknown share reached the interface (Van Elshocht et al., Journal of Vacuum Science and Technology B 27, 209, 2009). Measured with Sr alone, in other stacks: the most negative of five caps of unknown dose (Kirsch et al., Applied Physics Letters, 2008), whose shifts were 0.25 to 0.6 V in size (Sivasubramani et al., VLSI Symposium 2007).", "limits": "There is no silicon channel, gate metal or fixed charge, and the layer was put at the interface by hand. The potentials have no explicit long-range electrostatics. PET-MAD's energies favour large dipoles more than r²SCAN's do, so it probably exaggerates differences between layers. The slab's free faces can set its gap. The melt's height is fixed by an assumed volume for each oxide, which the added thickness mostly repeats.", "note": "This is one small glass. Its step scatters from glass to glass by 0.6 to 1.2 V, depending on the layer, so only the mean of many is a prediction. A state's shares are as our DFT code divides it among the atoms, and another division would give other shares.", "caution": "Some of these results are doubtful; see the notes after them.", "zero_of_the_shifts": "The blank only adds HfO₂ to HfO₂, which should shift nothing, yet its vacuum step lies 0.26 ± 0.05 V from that of the stack with no layer, for an unknown cause. So the zero of these shifts is unsure by about that much, and those from the blank were mostly more negative than the measured ones.", "threshold_shift_of_all_cells_V": {"mean": -0.654, "standard_error": 0.077, "cells": 128, "mean_from_the_stack_with_no_layer": -0.39}, "r2SCAN": {"vacuum_step_hafnia_less_silica_eV": -0.17, "slab_gap_eV": 3.866, "highest_filled_state_shares": {"O": 0.96, "Si": 0.0, "Hf": 0.04, "Dy": 0.0, "Sr": 0.0}, "lowest_empty_state_shares": {"O": 0.41, "Si": 0.01, "Hf": 0.47, "Dy": 0.07, "Sr": 0.04}, "threshold_shift_V": -1.258, "largest_force_left_eV_per_angstrom": 0.11, "dopants": {"Dy": {"effective_coordination_number": 5.42, "oxygen_bond_angstrom": 2.281, "share_of_its_oxygens_on_Si": 0.46, "share_of_its_oxygens_on_Hf": 0.58}, "Sr": {"effective_coordination_number": 5.29, "oxygen_bond_angstrom": 2.538, "share_of_its_oxygens_on_Si": 0.75, "share_of_its_oxygens_on_Hf": 0.25}}, "Si_O_Si_bridges": 42, "oxygens_on_one_Si": 12, "O_O_bonds": 0}, "structure_from_the_learned_potentials": {"cell_angstrom": [10.5, 10.5, 29.0], "elements": "O Si Si Si O O O Si O O O Si Si O Si O Si Si Si O Si O O Si O O O Si Si O O O O O Si O O Si O O Si O O O O Si O O Si O O O O Si O Si O O O Si Si O O Si O O O O O O O O O O O O O O O Hf O O O Hf O O O Hf O O Hf O Hf O O O O Hf O O O Hf O O Hf O O Hf Hf Hf O O O Hf O Hf O O O O O Hf Hf Hf Hf O O O Hf Hf O O Hf O O O Hf Hf Hf O Hf O O O O Dy O O Dy Dy O Dy O Dy Dy O O O O O Sr Sr O", "tags": "0011110000011011100100011010011000111010011111001101010011111000110111101221211111121212122121112112222112212112212122121212211112221222112122211111111111111111111", "positions_angstrom": [[3.377, 3.662, 5.838], [4.443, 4.417, 6.821], [7.305, 6.733, 8.933], [3.894, 0.656, 12.191], [6.748, 6.481, 15.325], [7.055, 1.286, 14.307], [4.053, 10.207, 8.286], [3.452, 9.07, 7.283], [10.32, 10.194, 5.651], [0.429, 7.787, 6.934], [9.6, 4.135, 7.149], [7.937, 2.449, 14.973], [4.944, 10.052, 9.646], [0.727, 4.237, 5.194], [4.916, 5.366, 12.445], [4.585, 0.722, 10.696], [1.69, 6.614, 10.994], [1.226, 7.245, 8.283], [0.24, 4.218, 8.268], [4.962, 7.014, 12.276], [5.361, 7.169, 6.766], [0.87, 9.965, 8.106], [9.397, 2.346, 5.16], [8.159, 6.778, 14.599], [0.717, 1.31, 9.936], [4.699, 8.564, 6.379], [8.604, 2.076, 11.102], [9.644, 3.925, 5.562], [10.428, 0.563, 8.781], [8.266, 6.797, 12.933], [9.1, 10.406, 9.306], [4.219, 6.012, 6.699], [7.773, 5.666, 7.793], [6.551, 6.678, 5.774], [1.63, 2.035, 11.037], [4.71, 4.545, 11.027], [10.096, 3.836, 9.66], [0.819, 9.331, 6.606], [3.952, 5.125, 13.698], [2.749, 7.837, 8.121], [1.814, 3.294, 6.04], [8.261, 8.005, 9.206], [4.342, 1.759, 13.174], [4.118, 9.593, 12.718], [6.482, 4.955, 12.713], [4.06, 8.26, 11.798], [6.019, 4.172, 6.429], [0.948, 5.666, 8.379], [7.978, 9.457, 9.916], [6.541, 10.027, 9.429], [9.992, 1.498, 7.528], [0.731, 6.052, 12.137], [1.41, 1.772, 5.63], [3.581, 4.28, 9.898], [2.364, 9.515, 6.155], [7.235, 5.285, 6.284], [4.512, 8.634, 10.307], [2.697, 2.996, 10.331], [0.867, 7.566, 9.891], [9.582, 3.292, 11.083], [7.714, 5.61, 11.917], [4.112, 3.984, 8.346], [5.928, 7.349, 8.294], [10.37, 1.303, 5.946], [7.276, 6.015, 10.41], [0.541, 2.969, 11.896], [1.483, 3.366, 7.638], [8.244, 9.439, 11.509], [2.259, 0.846, 11.914], [8.984, 4.588, 11.893], [2.672, 5.62, 10.189], [8.346, 4.826, 5.167], [2.202, 8.788, 15.68], [3.423, 5.269, 22.022], [10.422, 0.018, 22.019], [10.215, 10.454, 13.931], [6.922, 7.797, 21.832], [5.552, 0.758, 20.113], [4.816, 6.571, 20.13], [3.142, 7.999, 19.672], [3.217, 6.923, 17.961], [1.235, 8.904, 19.527], [0.776, 3.424, 15.574], [10.423, 3.795, 23.408], [10.341, 10.005, 17.296], [8.671, 2.502, 23.779], [8.659, 6.336, 20.218], [1.672, 1.132, 22.302], [6.766, 3.061, 17.994], [5.172, 7.754, 23.787], [3.423, 3.794, 23.405], [7.748, 6.951, 17.672], [5.174, 1.131, 22.302], [8.76, 1.096, 20.022], [1.702, 6.527, 20.215], [1.862, 4.296, 18.242], [3.421, 2.543, 21.818], [8.566, 2.24, 18.21], [1.319, 6.083, 15.484], [1.676, 4.942, 23.839], [3.422, 0.016, 22.016], [8.672, 6.387, 22.319], [1.672, 2.501, 23.772], [4.245, 4.933, 16.55], [7.305, 5.064, 16.884], [8.673, 10.198, 23.836], [10.423, 5.271, 22.026], [7.235, 10.078, 19.894], [10.422, 9.051, 23.414], [3.534, 9.909, 16.706], [3.647, 9.639, 18.614], [5.173, 2.5, 23.774], [10.415, 2.547, 21.821], [3.956, 5.108, 18.452], [5.173, 4.941, 23.837], [0.019, 10.485, 19.263], [10.414, 7.798, 21.833], [8.67, 7.755, 23.794], [9.187, 2.742, 13.969], [6.921, 2.545, 21.819], [2.271, 1.153, 16.902], [8.672, 1.134, 22.304], [6.827, 6.803, 19.507], [5.175, 6.383, 22.315], [6.924, 3.794, 23.407], [1.619, 1.065, 20.056], [6.292, 8.63, 18.931], [9.067, 9.033, 19.696], [5.457, 1.628, 18.331], [3.423, 9.05, 23.411], [6.925, 5.27, 22.024], [1.674, 10.197, 23.833], [10.388, 7.332, 19.725], [5.172, 10.196, 23.834], [1.67, 7.755, 23.786], [8.674, 4.943, 23.84], [0.46, 4.89, 16.939], [2.084, 2.259, 18.549], [6.923, 9.049, 23.413], [0.058, 6.74, 17.819], [1.673, 6.384, 22.316], [6.924, 0.016, 22.019], [3.42, 7.794, 21.83], [0.071, 1.986, 18.2], [7.274, 0.426, 18.054], [0.279, 1.194, 15.688], [7.028, 3.707, 15.39], [4.911, 0.905, 16.595], [8.479, 0.76, 12.8], [0.163, 4.554, 13.774], [9.054, 4.25, 17.612], [6.91, 8.747, 16.685], [4.007, 2.969, 18.759], [3.527, 6.713, 15.51], [0.214, 8.15, 16.173], [4.892, 8.523, 16.076], [2.502, 7.784, 11.829], [8.708, 1.784, 16.277], [9.21, 5.643, 15.152], [8.66, 8.248, 15.104], [4.678, 2.986, 15.005], [10.385, 8.553, 12.402], [6.027, 5.304, 18.433]]}, "structure_after_r2SCAN": {"cell_angstrom": [10.5, 10.5, 29.0], "elements": "O Si Si Si O O O Si O O O Si Si O Si O Si Si Si O Si O O Si O O O Si Si O O O O O Si O O Si O O Si O O O O Si O O Si O O O O Si O Si O O O Si Si O O Si O O O O O O O O O O O O O O O Hf O O O Hf O O O Hf O O Hf O Hf O O O O Hf O O O Hf O O Hf O O Hf Hf Hf O O O Hf O Hf O O O O O Hf Hf Hf Hf O O O Hf Hf O O Hf O O O Hf Hf Hf O Hf O O O O Dy O O Dy Dy O Dy O Dy Dy O O O O O Sr Sr O", "tags": "0011110000011011100100011010011000111010011111001101010011111000110111101221211111121212122121112112222112212112212122121212211112221222112122211111111111111111111", "positions_angstrom": [[3.377, 3.662, 5.838], [4.443, 4.417, 6.821], [7.308, 6.728, 8.924], [3.899, 0.631, 12.141], [6.844, 6.373, 15.23], [7.102, 1.365, 14.116], [4.053, 10.207, 8.286], [3.452, 9.07, 7.283], [10.32, 10.194, 5.651], [0.429, 7.787, 6.934], [9.6, 4.135, 7.149], [8.098, 2.412, 14.828], [4.992, 10.057, 9.617], [0.727, 4.237, 5.194], [4.968, 5.334, 12.455], [4.677, 0.716, 10.69], [1.755, 6.619, 10.965], [1.226, 7.245, 8.283], [0.24, 4.218, 8.268], [4.983, 6.984, 12.302], [5.361, 7.169, 6.766], [0.87, 9.965, 8.106], [9.397, 2.346, 5.16], [8.245, 6.716, 14.535], [0.748, 1.369, 9.858], [4.699, 8.564, 6.379], [8.669, 2.057, 11.042], [9.644, 3.925, 5.562], [10.428, 0.563, 8.781], [8.267, 6.8, 12.859], [9.156, 10.373, 9.379], [4.219, 6.012, 6.699], [7.773, 5.666, 7.793], [6.551, 6.678, 5.774], [1.677, 2.017, 10.984], [4.729, 4.55, 11.025], [10.099, 3.863, 9.658], [0.819, 9.331, 6.606], [4.052, 5.034, 13.729], [2.749, 7.837, 8.121], [1.814, 3.294, 6.04], [8.267, 8.007, 9.142], [4.196, 1.78, 13.13], [4.177, 9.594, 12.7], [6.529, 4.899, 12.665], [4.129, 8.252, 11.791], [6.019, 4.172, 6.429], [0.948, 5.666, 8.379], [7.951, 9.446, 9.856], [6.57, 10.064, 9.273], [9.992, 1.498, 7.528], [0.825, 6.029, 12.114], [1.41, 1.772, 5.63], [3.612, 4.284, 9.894], [2.364, 9.515, 6.155], [7.235, 5.285, 6.284], [4.643, 8.633, 10.315], [2.755, 2.988, 10.321], [0.871, 7.56, 9.886], [9.632, 3.281, 11.081], [7.757, 5.573, 11.889], [4.112, 3.984, 8.346], [5.928, 7.349, 8.294], [10.37, 1.303, 5.946], [7.317, 6.0, 10.386], [0.614, 2.96, 11.847], [1.483, 3.366, 7.638], [8.096, 9.376, 11.453], [2.281, 0.754, 11.768], [9.037, 4.567, 11.897], [2.713, 5.632, 10.129], [8.346, 4.826, 5.167], [2.332, 8.553, 15.509], [3.606, 5.205, 21.874], [10.604, -0.046, 21.87], [10.243, 10.33, 13.758], [7.104, 7.732, 21.683], [5.708, 0.646, 19.987], [4.934, 6.474, 19.991], [3.324, 7.904, 19.503], [3.438, 6.713, 17.854], [1.431, 8.835, 19.337], [0.836, 3.295, 15.557], [10.605, 3.731, 23.259], [10.522, 9.84, 17.105], [8.854, 2.438, 23.631], [8.881, 6.261, 20.089], [1.855, 1.068, 22.153], [6.744, 2.788, 17.607], [5.354, 7.69, 23.639], [3.606, 3.73, 23.256], [7.69, 6.715, 17.586], [5.357, 1.067, 22.153], [8.892, 1.012, 19.849], [1.891, 6.465, 20.064], [1.993, 4.208, 18.128], [3.604, 2.479, 21.67], [8.619, 2.167, 18.045], [1.504, 5.871, 15.482], [1.859, 4.878, 23.69], [3.605, -0.048, 21.867], [8.855, 6.323, 22.17], [1.854, 2.437, 23.624], [4.875, 4.874, 16.622], [7.1, 4.89, 16.838], [8.855, 10.134, 23.687], [10.606, 5.207, 21.878], [7.39, 9.959, 19.774], [10.604, 8.987, 23.266], [3.615, 9.774, 16.477], [3.846, 9.548, 18.386], [5.355, 2.436, 23.625], [10.598, 2.483, 21.672], [4.224, 4.943, 18.509], [5.356, 4.876, 23.689], [0.166, 10.399, 19.063], [10.596, 7.734, 21.684], [8.852, 7.691, 23.645], [9.384, 2.625, 13.857], [7.104, 2.48, 21.671], [2.38, 1.021, 16.695], [8.854, 1.07, 22.156], [7.015, 6.622, 19.47], [5.357, 6.319, 22.167], [7.106, 3.73, 23.258], [1.755, 1.012, 19.856], [6.44, 8.467, 18.894], [9.244, 8.949, 19.534], [5.505, 1.35, 18.134], [3.605, 8.986, 23.262], [7.107, 5.206, 21.875], [1.856, 10.133, 23.684], [10.578, 7.277, 19.591], [5.354, 10.132, 23.685], [1.852, 7.691, 23.637], [8.857, 4.878, 23.691], [0.509, 4.757, 16.904], [2.164, 2.173, 18.317], [7.105, 8.985, 23.265], [0.122, 6.643, 17.694], [1.855, 6.32, 22.167], [7.106, -0.048, 21.87], [3.603, 7.73, 21.682], [0.142, 1.84, 17.976], [7.354, 0.235, 17.907], [0.347, 1.06, 15.54], [7.279, 3.726, 15.192], [5.031, 0.699, 16.336], [8.527, 0.69, 12.688], [0.358, 4.476, 13.754], [9.036, 4.124, 17.503], [6.979, 8.597, 16.639], [4.117, 2.792, 18.531], [3.694, 6.557, 15.53], [0.318, 7.946, 15.985], [4.994, 8.36, 15.956], [2.571, 7.804, 11.748], [8.78, 1.645, 16.118], [9.46, 5.707, 14.947], [8.699, 8.192, 15.072], [4.955, 2.836, 14.934], [10.27, 8.42, 12.285], [6.284, 4.899, 18.752]]}, "notes_on_the_results": {"known_limit": "Where our DFT code holds a lanthanide's 4f shell in the core, it uses pslibrary's PAW files with an added f projector. That projector was set by agreement with VASP, so a repeat in VASP isn't wholly independent. "}, "run_times": ["melt and quench of 2 cells with the learned potential PET-MAD, 64 runs (163 atoms): 3,008 to 5,317 s each on 4 vCPUs (AMD EPYC, Intel Xeon).", "r²SCAN relaxation in our DFT code, 128 runs (163 atoms): 132 to 800 s each on 16 vCPUs (AMD EPYC, Intel Xeon).", "HSE06 single point in our DFT code, 4 runs (163 atoms): 485 to 1,202 s each on 16 vCPUs (AMD EPYC, Intel Xeon)."]}